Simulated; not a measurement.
{"formula": "Sm4GaSbS9", "space_group": "Aea2", "property": "relaxed structure and ground state", "method": {"name": "vdW-DF2", "program": "VASP 6.6.1", "in_general": "The crystal is relaxed with density functional theory in VASP, a plane-wave PAW code, using vdW-DF2, a nonlocal van der Waals functional, with spin. DFT starts from a learned potential's guess (PET-MAD or PET-OMat) where that lies near the starting structure, and from the starting structure too where the guess goes far. A few collinear magnetic orders are tried wherever a moment survives, and the relaxation keeps the starting symmetry unless such an order lowers it. All this is at 0 K, for perfectly ordered crystals, without zero-point energy, spin–orbit coupling or a Hubbard U. VASP gives the energies, forces and stresses, and our own optimiser moves the atoms and the cell, with the stress corrected for the finite cutoff.", "caveats": ["Sm's empty 4f level may really lie below the conduction band, and narrow the gap.", "Holding 4f in the core can leave false steps in formation energy against La and Lu, which keep it in the valence. We haven't measured them in vdW-DF2. A frozen 4f shell overstates the lanthanides' contraction. In our r²SCAN tests against measured cells, insulators' volumes were typically 2% too large with Pr or Nd and 1 to 2% too small with Dy to Tm, against 0.5% too large with Y, La or Lu.", "Our PAW files hold the 4f electrons of Sm in the core, as those of a trivalent ion, so its 4f moments and levels are left out unless a method treats that shell by name."]}, "notes": ["Sm is calculated as trivalent, with its 4f electrons held in the core, so their moment and levels are left out."], "structure": {"cell": {"a": 14.083, "b": 14.519, "c": 14.72}, "sites": [["Sm", "8b", 0.0979, 0.1704, 0], ["Sm", "8b", 0.1037, 0.1107, 0.4518], ["Sm", "8b", 0.1882, 0.1646, 0.7181], ["Sm", "8b", 0.1902, 0.3902, 0.4897], ["Ga", "8b", 0.0889, 0.3943, 0.2256], ["Sb", "8b", 0.115, 0.4231, 0.7624], ["S", "4a", 0, 0, 0.0049], ["S", "4a", 0, 0, 0.6338], ["S", "8b", 0.0141, 0.1918, 0.8171], ["S", "8b", 0.0715, 0.2552, 0.5735], ["S", "8b", 0.0826, 0.0938, 0.2551], ["S", "8b", 0.0999, 0.4108, 0.9333], ["S", "8b", 0.1871, 0.3012, 0.1318], ["S", "8b", 0.1958, 0.4843, 0.3127], ["S", "8b", 0.2457, 0.2308, 0.3867], ["S", "8b", 0.2464, 0.0578, 0.0687]], "relaxed_in": "vdW-DF2", "starting_structure": "a measured one from the Crystallography Open Database", "before_relaxation": {"space_group": "Aea2", "cell": {"a": 13.64, "b": 13.983, "c": 14.166}, "sites": [["Sm", "8b", 0.101, 0.1722, 0], ["Sm", "8b", 0.1038, 0.1119, 0.4441], ["Sm", "8b", 0.1811, 0.1655, 0.7157], ["Sm", "8b", 0.1855, 0.391, 0.4881], ["Ga", "8b", 0.0925, 0.395, 0.2263], ["Sb", "8b", 0.1131, 0.421, 0.7585], ["S", "4a", 0, 0, 0.0058], ["S", "4a", 0, 0, 0.6374], ["S", "8b", 0.0054, 0.195, 0.8206], ["S", "8b", 0.068, 0.2527, 0.5737], ["S", "8b", 0.0819, 0.0933, 0.2454], ["S", "8b", 0.0998, 0.4109, 0.9306], ["S", "8b", 0.1901, 0.3033, 0.1315], ["S", "8b", 0.1982, 0.4878, 0.3125], ["S", "8b", 0.2464, 0.2344, 0.3826], ["S", "8b", 0.2498, 0.0571, 0.0682]]}}, "values": {"volume_Å3_per_atom": 25.08, "density_g_per_cm3": 4.77, "formation_energy_eV_per_atom": -1.69, "band_gap_eV": 2.06, "least_direct_gap_eV": 2.06, "magnetic_order_without_4f_moments": "none"}, "measured": ["Measured at an unlisted temperature: a = 13.640 Å, b = 13.983 Å and c = 14.166 Å (Chen et al., Journal of the American Chemical Society, 2011; COD 4105840). The relaxed volume is 11.4% larger. In the measured cell, the relaxed fractional coordinates put every atom within 0.15 Å of its measured place."], "notes_on_the_results": {"notes": ["Relaxed Sm₄GaSbS₉: space group Aea2, 60 atoms in the primitive cell, 25.08 Å³ per atom, 4.77 g/cm³", "Neighbours: Sm1 has 7 S (6 at 2.83 to 2.99 and 1 at 3.63 Å) [1 more S at 3.92 Å]. Sm2 has 7 S (6 at 2.80 to 2.92 and 1 at 3.45 Å) [2 more S at 3.86 to 3.94 Å]. Sm3 has 8 S (6 at 2.82 to 2.99 and 2 at 3.43 to 3.78 Å). Sm4 has 7 S at 2.81 to 3.13 Å. Ga has 4 S at 2.34 to 2.40 Å [GaS₄ tetrahedron, angles 105 to 113°]. Sb has 4 S at 2.52 to 2.91 Å [SbS₄, all to one side, with angles of 81 to 162°]. S1 has 4 Sm (2 at 2.83 and 2 at 3.13 Å). S2 has 2 Ga at 2.40 Å (111° apart) and 4 Sm (2 at 3.45 and 2 at 3.78 Å). S3 has 1 Ga at 2.34 Å and 2 Sm at 2.88 and 2.96 Å. S4 and S9 have 4 Sm at 2.80 to 2.99 Å. S5 has 2 Sb at 2.52 and 2.80 Å and 2 Sm at 2.92 and 3.43 Å. S6 has 1 Sb at 2.53 Å and 4 Sm (3 at 2.90 to 3.09 and 1 at 3.63 Å). S7 has 1 Ga at 2.38 Å and 3 Sm (1 at 2.94, 1 at 2.99 and 1 at 3.00 Å). S8 has 1 Ga at 2.37 Å, 1 Sb at 2.91 Å and 2 Sm at 2.94 and 2.97 Å. S10 has 4 Sm (1 at 2.81, 1 at 2.83 and 2 at 2.84 Å). The shortest Sm–Sb distance is 3.90 Å, Sb–Sb 3.93 Å, Ga–Ga 3.96 Å and Sm–Ga 4.00 Å.", "Formation energy: −1.690 eV per atom, from rhombohedral Sm (space group R-3m), α-Ga (space group Cmce), rhombohedral Sb (space group R-3m) and orthorhombic S₈ (space group Fddd).", "Holding 4f in the core can leave false steps in formation energy against La and Lu, which keep it in the valence. We haven't measured them in vdW-DF2. A frozen 4f shell overstates the lanthanides' contraction. In our r²SCAN tests against measured cells, insulators' volumes were typically 2% too large with Pr or Nd and 1 to 2% too small with Dy to Tm, against 0.5% too large with Y, La or Lu. Sm's empty 4f level may really lie below the conduction band, and narrow the gap.", "Magnetism: no moments survive from a start with parallel spins. Sm's 4f moment is left out, since its 4f electrons are held in the core.", "Band gap (vdW-DF2): 2.06 eV, direct, at the zone-boundary point k = (0, 0, 1). Here k is in the reciprocal axes of the conventional cell."]}, "run_times": {"this_calculation": ["The learned potential PET-OMat, first guess at the structure, which DFT may not use (60 atoms): 10 s on 4 vCPUs (AMD EPYC).", "VASP, vdW-DF2 single point, 2 runs (60 atoms): 8.8 min (4 k-points, spin-polarised, light settings) and 9.3 min (16 k-points) on 32 vCPUs.", "The learned potential PET-OMat, finite-difference Hessian to precondition DFT's relaxation (60 atoms): 18 s on 4 vCPUs (AMD EPYC).", "VASP, vdW-DF2 relaxation (60 atoms, 4 k-points, 5 steps): 21 min on 32 vCPUs (AMD EPYC).", "VASP, vdW-DF2 single point with band energies (60 atoms, 8 k-points, bands at 16 k-points): 25 min on 32 vCPUs (Intel Xeon).", "Together these used 34 vCPU-hours."]}}